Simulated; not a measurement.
{"formula": "ZrRuPdGa", "space_group": "I-4m2", "property": "optical response and colour of a metal", "method": {"name": "r²SCAN", "program": "dft", "known_error": "In our tests on 21 metals, its reflectance near 633 nm missed the measured one by 4 percentage points in the median, but by 19 to 28 in copper, TiN and AuAl₂, and in an earlier test by 38 in VN."}, "notes": ["The spectrum is that of independent particles, without local fields or spin–orbit coupling. The free electrons' damping isn't calculated, but taken as 0.1 eV. The transitions between bands are smeared by 0.1 eV, and their lifetimes, which would smooth peaks and dips, are left out.", "A reflectance is a flat surface's at normal incidence, and the colour is that of its mirror reflection in daylight. They and ε are means over polarisations. The film is free-standing and has that mean ε, and the sunlight is AM1.5G. The sphere is far smaller than the wavelength, and a value for a range is a mean over photon energy. The dip is the lowest clear local minimum from 390 to 750 nm, and its place is only rough.", "The lowest plasmon is taken as the first energy at which ε₁ rises through zero with an ε₂ under 2, or under 5 if that zero is sharp. The strongest peak of energy loss can lie far higher. Over 8 eV ε₁ often grazes zero, so the plasmon can be many eV wide, and another zero could have counted. Its energy hasn't been tested against measurement."], "caution": "Some of these results are doubtful; see the notes after them.", "values": {"unscreened_plasma_energy_of_free_electrons_eV": 4.65, "least_unscreened_plasma_energy_over_polarisations_eV": 1.72, "polarisation_of_plasmon_and_onset": "along c", "lowest_plasmon_eV": 14.39, "interband_onset_eV": null, "reflectance_percent": {"450 nm": 50, "550 nm": 53, "633 nm": 49, "650 nm": 50}, "permittivity_at_633_nm": {"ε1": 9.2, "ε2": 21}, "dip_in_reflectance": {"wavelength_nm": 490, "reflectance_percent": 48}, "interband_ε2": {"0.5 eV": 24, "0.75 eV": 16, "1 eV": 18, "1.25 eV": 19, "1.5 eV": 20, "2 eV": 21, "3 eV": 19, "5 eV": 15}, "colour_CIELAB": {"L*": 77, "a*": -2, "b*": 2, "C*": 3}, "sunlight_absorbed_by_an_opaque_piece_percent": 44, "daylight_through_a_10_nm_film_percent": 20, "width_of_hyperbolic_range_eV": 0.29, "absorption_of_a_small_sphere_in_water_um2_per_um3": {"400 to 700 nm": 11, "700 to 1350 nm": 4.6}, "mean_interband_ε2_from_800_to_2500_nm": 19}, "structure": {"cell": {"a": 4.239, "c": 7.043}, "sites": [["Zr", "2a", 0, 0, 0], ["Ru", "2c", 0, 0.5, 0.25], ["Pd", "2d", 0, 0.5, 0.75], ["Ga", "2b", 0, 0, 0.5]], "relaxed_in": "r²SCAN", "starting_structure": "a calculated one from the Alexandria database"}, "ground_state": {"method": "r²SCAN", "program": "dft", "energy_above_hull_meV_per_atom": 42, "magnetic_order": "none"}, "notes_on_the_results": {"notes": ["The free electrons' plasma energy is 4.65 eV (1.7 across c and 7.7 along c). The plasmon is given for light polarised along c, where the crystal conducts best. That polarisation's ε₁ first rises through zero at 1.85 eV, but with an ε₂ of 12 that is too damped to count as a plasmon. The lowest zero that is sharp, or has little loss, is the plasmon at 14.39 eV.", "Up to 8 eV, the mean ε₂ of the transitions between bands has local peaks of 25 at 2.2 eV and 18 at 4.0 eV. For light polarised along c, the ε₂ of the transitions between bands is already over 1 at 0.3 eV, the lowest energy that is looked at, so no onset is given. A clear window, in which it stays under 1 just above the plasmon, is looked for only where the plasmon lies under 5 eV.", "At 633 nm, by axis, ε is 13 + 26i across c and 2.0 + 12i along c. Depending on the polarisation, it reflects 53% across c and 42% along c, a contrast of 11 points.", "Between 0.5 and 5 eV, a small sphere of it in water absorbs with its most prominent peak at 3.40 eV, where its cross-section for each volume is 25 μm² per μm³ and ε is −0.88 + 10i for the polarisation that absorbs most. By 5 eV that cross-section has risen further, to 36. The sphere's plasmon needs ε₁ near −3.5 and a small ε₂.", "From 0.72 eV to 1.01 eV the crystal is hyperbolic: ε₁ is negative for one polarisation and positive for another, and in both larger in size than ε₂. The loss matters least at 0.84 eV, where ε is 25 + 22i across c and −64 + 16i along c. Its lower end is set by the positive ε₁, and just beyond it ε is 22 + 22i across c. Its upper end is set by the positive ε₁, and just beyond it ε is 24 + 24i across c.", "Its free electrons move almost only along one direction. Such a metal often opens a gap by a Peierls distortion, which needs a larger cell or less symmetry than the relaxation allows."]}, "run_times": {"this_property": ["r²SCAN single point with independent-particle optics (4 atoms, 10×10×10 k-mesh, 66 bands, k·p interpolation between the k-points): 48 s on 4 vCPUs (AMD EPYC)."]}}